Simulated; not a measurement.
{"material": "amorphous Ge₁₈Te₅₈Se₂₄", "family": "selector and phase-change alloys", "design": {"base": "Te", "second": "Ge", "second_percent": 18, "third": "Se", "third_percent": 24, "fourth": null, "fourth_percent": 0}, "nominal_atomic_percent": {"Ge": 18.0, "Se": 24.0, "Te": 58.0}, "method": "A learned potential (a NEP) cooled 6 melts of about 100 atoms (starting temperature 1200 K) at 0.7 K/ps, under 0.3 GPa, and another, PET-MAD, annealed them. r²SCAN+rVV10 then relaxed each glass's atoms and volume at 0 K. The melts were cooled under a load, which was chosen to bring six trial glasses near their measured densities. So fast a quench leaves more disorder than a real glass has, and the composition may really crystallise or unmix. The cells were relaxed in r²SCAN+rVV10 at one k-point, without spin, first by VASP and then more tightly by our DFT code, which moved a cell's atoms by up to 2.23 Å. The density, the neighbours, the spectrum and HSE06's levels are our DFT code's, of the cells as it left them. The moduli, the formation energy and any dielectric constant are VASP's, of the cells as VASP had left them. A cell counts as relaxed if no force is over 0.15 eV/Å. A learned potential proposes how the ions follow a strain or a field, and directions in which it slides are pinned. That can leave one cell's modulus a fifth too high. The moduli are Voigt's averages, an upper bound. Neighbours are counted within 0.4 Å of the sum of their covalent radii but not across four-membered rings, and their means are over the atoms. The mean bond length averages each kind of bond's median. The formation energy is from the elements' crystals and molecules, whose runs had their own cutoff and k-meshes, with no correction. The electrons' responses are plain r²SCAN's. The spectrum is our DFT code's, of independent electrons on a 2×2×2 mesh, with the empty bands raised by HSE06's shift. Tauc's line is fitted where α is 100,000 to 400,000 per cm. The index is at 1550 nm, from that spectrum alone. The index leaves out the defects' absorption, below the Tauc gap or under 0.25 eV in r²SCAN. From that cut up to the foot of the range of Tauc's fit, or to 0.2 eV above the cut if that is higher, ε₂ is capped by a curve of Tauc's form, (1 − cut/E)², which is scaled to meet the spectrum there, so that ε₂ falls to zero with no step. That shape is a choice. The index's standard error holds the cut and the cap still. A nearly gapless cell's index can be a fifth from the others'. In plain r²SCAN the mean gap of the cells is 0.54 eV at Γ, but 0.39 eV on the spectrum's mesh, so a gap at Γ can overstate a cell's band gap.", "check_against_measurements": {"summary": "Against measurements on chalcogenide films and glasses, this method's mean error, and its root-mean-square error in a change, were: density 3% low and 4% (32 cases, and 1 with no value); Young's modulus 14% low and 20% (32 cases); index 7% high and 11% (18 cases); dielectric constant κ 4% high and 24% (8 cases, and 2 with no value); Tauc gap 22% low and 29% (27 cases). Over amorphous materials of all sorts, they were 1% high and 2% for 50 bond lengths, and 1% high and 13% for 53 coordination numbers. Between like materials the Tauc gap did no better than predicting no change. There were too few cases to judge dielectric constant κ. No formation energy or thermal conductivity was compared. The check didn't have the cap on the spectrum, or our DFT code's relaxation, spectra and levels, so the errors with those are untested.", "properties": {"density": {"bar": "met", "least_change_taken_as_resolved": "10%"}, "Young's modulus": {"bar": "missed, with an error in a change of 20%, against a bar of 13% and 44% for predicting no change", "least_change_taken_as_resolved": "22%"}, "refractive index": {"bar": "missed, with an error in a change of 11%, against a bar of 3.5% and 22% for predicting no change", "least_change_taken_as_resolved": "13%"}, "mean bond length": {"bar": "missed, with an error in a change of 2.7% among films, against a bar of 2% and 22% for predicting no change", "least_change_taken_as_resolved": "4%"}, "mean coordination number": {"bar": "missed, with an error in a change of 13% (15% among films), against a bar of 10% and 69% for predicting no change", "least_change_taken_as_resolved": "17%"}}, "failed": {"Tauc gap, between like materials": "an error in a change of 29%, against a bar of 9% and 24% for predicting no change"}}, "density_g_per_cm3": {"mean": 5.098, "standard_error": 0.018, "cells": 6}, "youngs_modulus_gpa": null, "refractive_index": {"mean": 3.574, "standard_error": 0.028, "cells": 6}, "static_dielectric_constant": {"mean": 19.494, "standard_error": 0.476, "cells": 3}, "tauc_gap_ev": {"mean": 0.892, "standard_error": 0.039, "cells": 6}, "mean_coordination": {"mean": 2.44, "standard_error": 0.017, "cells": 6}, "mean_bond_length_angstrom": {"mean": 2.602, "standard_error": 0.002, "cells": 6}, "formation_energy_ev_per_atom": {"mean": -0.002, "standard_error": 0.002, "cells": 6}, "reuss_lower_bound_on_youngs_modulus_gpa": null, "neighbours": {"Ge": {"Ge": {"number": 0.037, "median_distance_angstrom": 2.483}, "Se": {"number": 2.231, "median_distance_angstrom": 2.385}, "Te": {"number": 1.722, "median_distance_angstrom": 2.62}}, "Se": {"Ge": {"number": 1.674, "median_distance_angstrom": 2.385}, "Te": {"number": 0.333, "median_distance_angstrom": 2.573}}, "Te": {"Ge": {"number": 0.534, "median_distance_angstrom": 2.62}, "Se": {"number": 0.138, "median_distance_angstrom": 2.573}, "Te": {"number": 1.466, "median_distance_angstrom": 2.8}}}, "spectrum": {"note": "Near and below the gap it includes the defect states that so fast a quench leaves. There one cell's transition can dominate, and so coarse a mesh can exaggerate it. Points that those lowest transitions dominate are left out.", "photon_energy_ev": [0.9, 1.4, 1.9, 2.4, 2.9, 3.4, 3.9], "epsilon_2": [1.657, 4.817, 9.641, 12.553, 12.851, 10.872, 8.532]}, "each_cells_hse06_gap_between_levels_at_gamma_ev": [0.853, 1.02, 1.023, 0.778, 0.726, 0.4], "hse06_shift_of_the_spectrum_ev": 0.363, "each_cells_refractive_index": [3.623, 3.585, 3.633, 3.535, 3.451, 3.61], "notes_on_the_results": {"why_null": "Values of youngs_modulus_gpa and reuss_lower_bound_on_youngs_modulus_gpa that aren't known to be sound are left out.", "remarks": ["Cell 1 gave no response to a field. As VASP had left it, its gap in r²SCAN is under 0.25 eV, which is too narrow for a finite field.", "HSE06's highest filled and lowest empty levels at Γ may be a defect's.", "HSE06's shift is how much further apart it puts the six levels on each side of the gap, on average, than r²SCAN does.", "Tauc's line is fitted to the cells' mean r²SCAN spectrum of independent electrons, raised by HSE06's shift, where α is 100,000 to 400,000 cm⁻¹.", "The cells that have a spectrum have a mean density of 5.098 g/cm³.", "The index depends on the place and the shape of its cut. With a linear ramp from 0.2 eV below the cut to 0.2 eV above it, in place of the cap, it would be 3.643."]}, "run_times": ["melt and quench on a learned NEP in LAMMPS, and an anneal on PET-MAD-S 1.6, 6 runs (100 atoms): 1,088 to 1,328 s each on 4 vCPUs (AMD EPYC).", "r²SCAN+rVV10 relaxation in our DFT code, 6 runs (100 atoms): 102 to 455 s each on 8 vCPUs (AMD EPYC).", "r²SCAN optical spectrum and HSE06 levels in our DFT code, 6 runs (100 atoms): 136 to 216 s each on 16 vCPUs (AMD EPYC, Intel Xeon)."]}